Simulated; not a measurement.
{"formula": "Ba2YAg3Bi4", "space_group": "P-4m2", "property": "electric field gradients and quadrupole couplings", "method": {"name": "r²SCAN+rVV10", "program": "dft", "known_error": "In our tests on 74 crystals, 83 quadrupole couplings of various elements lay typically 10% from the measured ones, and within 25% four times in five, though small ones can be far off."}, "notes": ["The gradients are for atoms at rest. Vzz is the tensor's principal value of largest size. A coupling is the size of eQVzz/h, for the isotope's tabulated quadrupole moment Q (Stone, IAEA, INDC(NDS)-0833, 2021, and for Bi arXiv:2503.19488). A site's number counts its element's sites in the structure's order. The gradients are calculated with harder PAW data than usual, which can change the gradients at elements other than Bi by about a tenth.", "Spin–orbit coupling is left out, which can move the gradients at and beside Bi. In our tests it moved some heavy elements' by next to nothing, and Bi's in Bi₂Se₃ by over half."], "values": {"sites": {"Ba": {"Vzz_1e21_V_per_m2": -0.71, "asymmetry": 0.2, "isotope": "137Ba", "quadrupole_coupling_size_MHz": 4.06, "highest_NQR_line_MHz": 2.05}, "Y": {"Vzz_1e21_V_per_m2": 0.45, "asymmetry": 0.0}, "Ag1": {"Vzz_1e21_V_per_m2": 1.74, "asymmetry": 0.0}, "Ag2": {"Vzz_1e21_V_per_m2": null}, "Bi1": {"Vzz_1e21_V_per_m2": -52.7, "asymmetry": 0.0, "Vzz_axis": "along c", "isotope": "209Bi", "quadrupole_coupling_size_MHz": 538, "highest_NQR_line_MHz": 89.7}, "Bi2": {"Vzz_1e21_V_per_m2": -53.6, "asymmetry": 0.0, "Vzz_axis": "along c", "isotope": "209Bi", "quadrupole_coupling_size_MHz": 547, "highest_NQR_line_MHz": 91.2}, "Bi3": {"Vzz_1e21_V_per_m2": -44.8, "asymmetry": 0.51, "Vzz_axis": "at right angles to c", "isotope": "209Bi", "quadrupole_coupling_size_MHz": 457, "highest_NQR_line_MHz": 74.5}}}, "structure": {"cell": {"a": 5.009, "c": 12.229}, "sites": [["Ba", "2g", 0, 0.5, 0.2763], ["Y", "1a", 0, 0, 0], ["Ag", "1b", 0.5, 0.5, 0], ["Ag", "2g", 0, 0.5, 0.6239], ["Bi", "1c", 0.5, 0.5, 0.5], ["Bi", "1d", 0, 0, 0.5], ["Bi", "2g", 0, 0.5, 0.8564]], "relaxed_in": "r²SCAN+rVV10", "starting_structure": "a calculated one from the Alexandria database"}, "ground_state": {"method": "r²SCAN+rVV10", "program": "dft", "energy_above_hull_meV_per_atom": 107, "magnetic_order": "none"}, "notes_on_the_results": {"notes": ["In 10²¹ V/m², Vzz comes out as +0.19 (asymmetry 0.64) at Ag2. That isn't given as a value, since it changes much with the k-points.", "By Löwdin's projections, Bi1's p orbital along the axis of Vzz holds 1.37 electrons, and the two across it 1.11 each on average; Bi2's p orbital along the axis of Vzz holds 1.37 electrons, and the two across it 1.12 each on average; Bi3's p orbital along the axis of Vzz holds 1.38 electrons, and the two across it 1.29 each on average. These counts move charge from anions to cations, so they compare only between sites with like neighbours, and to about 0.03 electron. In our tests such counts followed large changes of a gradient, but not always those of about 10%.", "At Ba, Y and Ag1, a coarser mesh of k-points may change the gradient by up to a quarter, or by 0.04 × 10²¹ V/m² where it is small."]}, "run_times": {"this_property": ["r²SCAN+rVV10 single point with electric field gradients, 2 runs (10 atoms, 800 eV cutoff): 1.7 min (600 k-points) and 2.6 min (1,280 k-points) on 16 vCPUs (Intel Xeon).", "r²SCAN+rVV10 single point (10 atoms, 294 k-points): 69 s on 4 vCPUs (Intel Xeon).", "Together these used 73 vCPU-minutes."]}}